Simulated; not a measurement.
{"formula": "CrPd9Bi2", "space_group": "P4/mmm", "property": "relaxed structure and formation energy", "method": {"name": "r²SCAN", "program": "dft", "known_error": "On magnetic metals in our tests, it missed measured formation enthalpies by 0.08 eV per atom and volumes by 2% on average. Its competing phases and elements may have used any of our builds. Put on one zero, their energies agreed within 0.13 meV per atom in nine of ten, but about one magnetic run in fifty ended in another state."}, "notes": ["A learned potential took the relaxation's first steps, and DFT finished it. No distortion of lower symmetry was looked for, except any that an order of spins or orbitals brings, so the crystal may be unstable against one.", "The hull is built from a list of measured and predicted phases of these elements, in the same method. Most of those were relaxed by a learned potential and then loosely by DFT, which in a few left the potential's cell as it was.", "In our tests the cohesive energies of 22 transition metals missed by 0.4 eV per atom on average, and a compound carries its elements' errors in proportion.", "Without spin–orbit coupling, which lowers free atoms of Tl, Pb, Bi and Po, the cohesive energy is too high.", "The states at the Fermi level are averaged over about 0.1 eV.", "A label such as Pd1 counts that element's sites, in the structure's order.", "Our list of phases has no other structure of this formula, so none was compared.", "r²SCAN puts the magnetic metals Cr, Fe and Co too low in energy beside many of their compounds, so one that has been made can seem unstable, most of all where that element is among its competing phases. In our tests, the formation energies of CoSb, Co₂P, Zr₂Co, HfCo₂, FeGe, FeSi and Cr₃Si lay about 0.1 to 0.2 eV per atom above measured ones, but those of Pt's alloys with Cr or Fe (CrPt₃, FePt, FePt₃ and Fe₃Pt) lay about as far below.", "r²SCAN can give a metal moments that are too large, or that the real one lacks, and can choose the wrong order."], "values": {"formation_energy_eV_per_atom": -0.204, "energy_above_hull_meV_per_atom": 10, "cohesive_energy_eV_per_atom": 3.95, "band_gap_eV": 0.0, "states_at_fermi_level_per_eV_per_atom": 0.53, "unenhanced_sommerfeld_coefficient_mJ_per_K2_per_mol_of_atoms": 1.25, "density_g_per_cm3": 12.04, "volume_Å3_per_atom": 16.41, "magnetic_order": "antiferromagnetic", "kind_of_order_is_decided_in_this_method": true, "net_moment_μB_per_formula_unit": 0.0, "formation_energy_with_spin_orbit_eV_per_atom": -0.165, "band_gap_with_spin_orbit_eV": 0.0, "states_at_fermi_level_with_spin_orbit_per_eV_per_atom": 0.56, "dimensions_of_bonding": 3, "is_polar": false, "nearest_neighbours_Å": {"Cr–Pd": 2.76, "Pd–Pd": 2.76, "Pd–Bi": 2.85}, "neighbours": {"Cr": "12 Pd (8 at 2.76 and 4 at 2.85 Å) [cuboctahedron]", "Pd1": "8 Pd at 2.76 Å and 4 Cr at 2.85 Å [cuboctahedron]", "Pd2": "8 Pd (4 at 2.85 and 4 at 2.86 Å) and 4 Bi at 2.95 Å [cuboctahedron]", "Pd3": "4 Bi at 2.85 Å and 8 Pd (4 at 2.86 and 4 at 2.94 Å) [cuboctahedron]", "Pd4": "2 Cr at 2.76 Å, 8 Pd (2 at 2.76, 4 at 2.85 and 2 at 2.94 Å) and 2 Bi at 2.85 Å [cuboctahedron]", "Bi": "12 Pd (8 at 2.85 and 4 at 2.95 Å) [cuboctahedron]"}, "shortest_distances_of_other_pairs_Å": {"Cr–Bi": 3.91}, "lowest_mixture_of_other_formulas": [{"formula": "Pd3Bi", "space_group": "Pmma", "share_of_atoms": 0.667, "formation_energy_eV_per_atom": -0.239, "structure_is_from": "the Materials Project"}, {"formula": "CrPd3", "space_group": "Pm-3m", "share_of_atoms": 0.333, "formation_energy_eV_per_atom": -0.161, "structure_is_from": "the Materials Project"}], "energy_above_that_mixture_meV_per_atom": 10}, "structure": {"cell": {"a": 4.032, "c": 12.119}, "sites": [["Cr", "1a", 0, 0, 0], ["Pd", "1c", 0.5, 0.5, 0], ["Pd", "2e", 0, 0.5, 0.5], ["Pd", "2h", 0.5, 0.5, 0.3324], ["Pd", "4i", 0, 0.5, 0.1558], ["Bi", "2g", 0, 0, 0.3225]], "relaxed_in": "r²SCAN", "before_relaxation": {"source": "a calculated one from the Alexandria database", "space_group": "P4/mmm", "cell": {"a": 4.065, "c": 12.202}, "sites": [["Cr", "1a", 0, 0, 0], ["Pd", "1c", 0.5, 0.5, 0], ["Pd", "2e", 0, 0.5, 0.5], ["Pd", "2h", 0.5, 0.5, 0.3317], ["Pd", "4i", 0, 0.5, 0.1547], ["Bi", "2g", 0, 0, 0.3225]]}}, "notes_on_the_results": {"notes": ["The values with spin–orbit coupling rest on a further run, with no atom moved and the spins started along c. All the others leave it out. In our tests on four compounds of Pb, formation energies lay 0.12 eV per atom below measured enthalpies on average without the coupling, and 0.03 below with it. The coupling's change in the states at the Fermi level is only rough, above all near a band's edge, since its tetrahedra aren't corrected for the bands' curvature.", "The formation energy is relative to antiferromagnetic bcc Cr, fcc Pd (ferromagnetic in r²SCAN, unlike the real metal; the moments lower that metal by about 10 meV per Pd atom) and rhombohedral Bi."]}, "run_times": {"relaxation_and_ground_state": ["The learned potential PET-OMat, first guess at the structure, which DFT may not use (12 atoms): 11 s on 4 vCPUs (AMD EPYC).", "r²SCAN single point, 3 runs (12 atoms, spin-polarised): from 17 s (50 k-points) to 23 s (294 k-points, light settings) on 4 vCPUs (AMD EPYC), summing to 62 s.", "r²SCAN single point, 7 runs (spin-polarised): from 16 s (12 atoms, 432 k-points) to 31 s (24 atoms, 216 k-points) on 16 vCPUs (AMD EPYC), summing to 2.6 min.", "r²SCAN relaxation, 2 runs (spin-polarised): 15 s (12 atoms, 243 k-points, 6 steps) and 34 s (24 atoms, 100 k-points, 5 steps) on 16 vCPUs (AMD EPYC).", "r²SCAN single point with band energies (24 atoms, 216 k-points, bands at 65 k-points, spin-polarised): 59 s on 16 vCPUs (AMD EPYC).", "r²SCAN single point with density of states (24 atoms, 75 k-points, 600-point k-mesh for the density of states, spin-polarised): 40 s on 16 vCPUs (AMD EPYC).", "r²SCAN+SOC single point with density of states (24 atoms, 75 k-points, 600-point k-mesh for the density of states): 2.4 min on 16 vCPUs (AMD EPYC).", "Together these used 2.1 vCPU-hours."]}}